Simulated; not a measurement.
{"series": "Capture at the levels of La_Hf–Sr_Hf in Hf₀.₅Zr₀.₅O₂ in hafnia's polar orthorhombic form, with Hf and Zr in alternate (001) planes", "what_changes": "the charge", "about": "These values are gathered from the members' own records, and the series may have further members that aren't given here. A pair of members is compared in the methods that have both. The methods disagree on it if two put it in opposite orders, each by more than any stated margin, and it's otherwise too close to tell if one is within that margin. Signs are counted likewise. A percentage is null where the mean size is within the margin. Agreement between methods doesn't show that they're right.", "quantities": [{"quantity": "the level above the valence band, in eV", "methods_and_checks": ["DFT, in supercells of 120 to 224 sites, with the screened hybrid HSE06, r²SCAN with 1/ε∞ of exact exchange (DD-r²SCAN), the middle-range hybrid HISS and plain r²SCAN. Each has its own band edges and its own curves, along the line between the two charges' minima. A small v is a vacancy. HSE06's levels passed their lab check, missing 55 measured ones, mostly in Si, Ge and GaN, by 0.13 eV on average (10% of the gap), while HISS's and r²SCAN's failed it. HSE06's differences within a host missed by 0.14 eV, nearly their own mean size, its only three in oxides were about 0.4 eV too shallow, and no gate oxide or silicon nitride was checked."], "members": [{"member": "(+2/+1)", "note": "Its own record has further notes. Its +2 is a form that was reached from a neighbouring charge, 0.16 eV (3% of the gap) under the search's, and other members may have such a form uncounted. The search for starts, in HSE06 or r²SCAN, met a state well under its own lowest La_Hf–Sr_Hf(+2), at this charge or another, in which the host had rearranged further or another defect had formed. That state wasn't taken as a start. The search for starts, in HSE06 or r²SCAN, met a state well under its own lowest La_Hf–Sr_Hf(+1), at this charge or another, in which the host had rearranged further or another defect had formed. That state wasn't taken as a start.", "HSE06": 0.64, "DD-r²SCAN": 0.99, "HISS": 1.05, "r²SCAN": 0.02}, {"member": "(+1/0)", "note": "Its own record has further notes. The search for starts, in HSE06 or r²SCAN, met a state well under its own lowest La_Hf–Sr_Hf(+1), at this charge or another, in which the host had rearranged further or another defect had formed. That state wasn't taken as a start.", "HSE06": 0.65, "DD-r²SCAN": 1.03, "HISS": 1.13, "r²SCAN": 0.03}, {"member": "(0/-1)", "note": "Its own record has further notes.", "HSE06": 0.99, "DD-r²SCAN": 1.37, "HISS": 1.45, "r²SCAN": 0.36}, {"member": "(-2/-3)", "note": "-2 is never the stable charge. Its own record has further notes.", "HSE06": 1.14, "DD-r²SCAN": 1.51, "HISS": 1.6, "r²SCAN": 0.5}], "agreement": {"margin": 0.03, "all methods": {"on_each_member's_sign": {"disagree": 0}, "on_each_pair's_order": {"agree": 5, "disagree": 0}}, "DD-r²SCAN against HSE06": {"on_each_member's_sign": {"agree": 4, "disagree": 0}, "on_each_pair's_order": {"agree": 5, "disagree": 0}, "mean_difference": 0.37, "mean_absolute_difference_as_percent_of_the_mean_size": 43.3, "mean_absolute_difference_in_changes_between_members_as_percent_of_their_mean_size": 5.4}, "HISS against HSE06": {"on_each_member's_sign": {"agree": 4, "disagree": 0}, "on_each_pair's_order": {"agree": 5, "disagree": 0}, "mean_difference": 0.453, "mean_absolute_difference_as_percent_of_the_mean_size": 52.9, "mean_absolute_difference_in_changes_between_members_as_percent_of_their_mean_size": 11.4}, "r²SCAN against HSE06": {"on_each_member's_sign": {"disagree": 0}, "on_each_pair's_order": {"agree": 5, "disagree": 0}, "mean_difference": -0.627, "mean_absolute_difference_as_percent_of_the_mean_size": 73.4, "mean_absolute_difference_in_changes_between_members_as_percent_of_their_mean_size": 3.8}}}, {"quantity": "the mean of the two charges' relaxation energies, in eV", "methods_and_checks": ["DFT, in supercells of 120 to 224 sites, with the screened hybrid HSE06, r²SCAN with 1/ε∞ of exact exchange (DD-r²SCAN), the middle-range hybrid HISS and plain r²SCAN. Each has its own band edges and its own curves, along the line between the two charges' minima. A small v is a vacancy. These missed their lab check: 20 in HSE06, mostly in GaN, were too large by 0.17 eV on average (53% of their mean), as an offset and not a factor, though changes within a host were good to 28%."], "members": [{"member": "(+2/+1)", "note": "Its own record has further notes. Its +2 is a form that was reached from a neighbouring charge, 0.16 eV (3% of the gap) under the search's, and other members may have such a form uncounted. HSE06's, DD-r²SCAN's and r²SCAN's rest on an extended curve.", "DD-r²SCAN": 1.43, "HISS": 1.54}, {"member": "(+1/0)", "note": "Its own record has further notes. HSE06's and r²SCAN's rest on an extended curve.", "HSE06": 1.21, "DD-r²SCAN": 1.26, "HISS": 1.4, "r²SCAN": 0.83}, {"member": "(0/-1)", "note": "Its own record has further notes. HSE06's, DD-r²SCAN's and r²SCAN's rest on an extended curve.", "HSE06": 1.43, "DD-r²SCAN": 1.48, "HISS": 1.58, "r²SCAN": 1.15}, {"member": "(-2/-3)", "note": "-2 is never the stable charge. Its own record has further notes. r²SCAN's rests on an extended curve.", "HSE06": 1.39, "DD-r²SCAN": 1.47, "HISS": 1.64}]}, {"quantity": "the classical barrier to capturing an electron, in eV, where the level is in the gap and the curves give one under 2.5", "methods_and_checks": ["DFT, in supercells of 120 to 224 sites, with the screened hybrid HSE06, r²SCAN with 1/ε∞ of exact exchange (DD-r²SCAN), the middle-range hybrid HISS and plain r²SCAN. Each has its own band edges and its own curves, along the line between the two charges' minima. A small v is a vacancy. These missed their lab check: half of 16 in HSE06 were 0.12 to 2.3 eV where the measured activation energy is under 0.09, so a high one doesn't show that the real capture is slow."], "members": [{"member": "(+2/+1)", "note": "Its own record has further notes. Its +2 is a form that was reached from a neighbouring charge, 0.16 eV (3% of the gap) under the search's, and other members may have such a form uncounted. HSE06's, DD-r²SCAN's and HISS's rest on an extended curve."}, {"member": "(+1/0)", "note": "Its own record has further notes. HSE06's rests on an extended curve."}, {"member": "(0/-1)", "note": "Its own record has further notes. r²SCAN's rests on an extended curve."}, {"member": "(-2/-3)", "note": "-2 is never the stable charge. Its own record has further notes."}]}, {"quantity": "the classical barrier to capturing a hole, in eV, where the level is in the gap and the curves give one under 2.5", "methods_and_checks": ["DFT, in supercells of 120 to 224 sites, with the screened hybrid HSE06, r²SCAN with 1/ε∞ of exact exchange (DD-r²SCAN), the middle-range hybrid HISS and plain r²SCAN. Each has its own band edges and its own curves, along the line between the two charges' minima. A small v is a vacancy. These missed their lab check: half of 16 in HSE06 were 0.12 to 2.3 eV where the measured activation energy is under 0.09, so a high one doesn't show that the real capture is slow."], "members": [{"member": "(+2/+1)", "note": "Its own record has further notes. Its +2 is a form that was reached from a neighbouring charge, 0.16 eV (3% of the gap) under the search's, and other members may have such a form uncounted. HSE06's, DD-r²SCAN's and r²SCAN's rest on an extended curve.", "HSE06": 0.07, "DD-r²SCAN": 0.01, "HISS": 0.02}, {"member": "(+1/0)", "note": "Its own record has further notes. HSE06's, DD-r²SCAN's and r²SCAN's rest on an extended curve.", "HSE06": 0.05, "DD-r²SCAN": 0.01, "HISS": 0.01}, {"member": "(0/-1)", "note": "Its own record has further notes. HSE06's, DD-r²SCAN's and r²SCAN's rest on an extended curve.", "HSE06": 0.01, "DD-r²SCAN": 0.0, "HISS": 0.0}, {"member": "(-2/-3)", "note": "-2 is never the stable charge. Its own record has further notes. HSE06's, DD-r²SCAN's, HISS's and r²SCAN's rest on an extended curve.", "HSE06": 0.0, "DD-r²SCAN": 0.01, "HISS": 0.0, "r²SCAN": 0.06}]}]}